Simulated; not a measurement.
{"material": "amorphous In₇₄Hf₂₆ oxide", "family": "amorphous oxide semiconductors", "design": {"base": "In", "second": "Hf", "second_percent": 26, "third": null, "third_percent": 0, "fourth": null, "fourth_percent": 0}, "nominal_atomic_percent": {"Hf": 9.89, "In": 28.14, "O": 61.98}, "method": "One cell of this glass, which learned potentials quenched from the melt and DFT then relaxed. One cell's values scatter about the glass's. Springs kept the hot anions from pairing. So fast a quench leaves more disorder than a real glass has, and the composition may really crystallise or unmix. VASP then calculated the cells in r²SCAN+rVV10 at one k-point, without spin. A cell counts as relaxed if no force is over 0.15 eV/Å. A learned potential proposes how the ions follow a strain or a field, and directions in which it slides are pinned. That can leave one cell's modulus a fifth too high. The moduli are Voigt's averages, an upper bound. Neighbours are counted within 1.32 times the cation's usual distance to its three nearest anions, and their means are over the cations. The mean bond length averages each kind of bond's median. The formation energy is from the elements' crystals and molecules, whose runs had their own cutoff and k-meshes, with no correction. The electrons' responses are plain r²SCAN's. ε∞ is from our DFT code, by perturbation theory on a 3×3×3 mesh, with the cells as VASP had relaxed them. The ions' part of κ is VASP's, with Born charges from a finite field at one k-point. The spectrum is VASP's, of independent electrons on a 3×3×3 mesh, with the empty bands raised by HSE06's shift. Tauc's line is fitted where α is 30,000 to 200,000 per cm, and no gap is given where it ends well below the cells' lowest transitions. The index is at 633 nm, from our DFT code's ε∞, with that spectrum's dispersion.", "check_against_measurements": {"summary": "Against measurements on dense films and bulk glasses of oxides and oxynitrides, this method's mean error, and its root-mean-square error in a change, were: density 1% low and 5% (45 cases); Young's modulus 18% low and 21% (29 cases); index 1% high and 3% (34 cases); dielectric constant κ 3% low and 37% (76 cases); Tauc gap 13% low and 23% (31 cases, and 1 with no value). Over amorphous materials of all sorts, they were 1% high and 2% for 50 bond lengths, and 1% high and 13% for 53 coordination numbers. No formation energy or thermal conductivity was compared. Those cases had ε∞ from VASP's finite field at one k-point, so the index and κ with our DFT code's ε∞ haven't been compared with measurements.", "properties": {"density": {"bar": "met", "least_change_taken_as_resolved": "12%"}, "Young's modulus": {"bar": "missed, with an error in a change of 21% (23% among films), against a bar of 11% and 64% for predicting no change", "least_change_taken_as_resolved": "26%"}, "refractive index": {"bar": "missed, with an error in a change of 4.1% among films, against a bar of 3.5% and 19% for predicting no change", "least_change_taken_as_resolved": "7%"}, "dielectric constant κ": {"bar": "missed, with an error in a change of 37% (45% among films), against a bar of 15% and 90% for predicting no change", "least_change_taken_as_resolved": "57%"}, "mean bond length": {"bar": "missed, with an error in a change of 2.7% among films, against a bar of 2% and 22% for predicting no change", "least_change_taken_as_resolved": "4%"}, "mean coordination number": {"bar": "missed, with an error in a change of 13% (15% among films), against a bar of 10% and 69% for predicting no change", "least_change_taken_as_resolved": "17%"}}}, "atoms_in_the_cell": {"Hf": 10, "In": 28, "O": 62}, "density_g_per_cm3": 7.545, "youngs_modulus_gpa": 108.182, "mean_coordination": 5.711, "mean_bond_length_angstrom": 2.135, "formation_energy_ev_per_atom": -2.325, "static_dielectric_constant": 18.369, "refractive_index": 2.141, "bulk_modulus_gpa": 108.724, "shear_modulus_gpa": 40.543, "electronic_dielectric_constant": 4.383, "hse06_gap_between_levels_at_gamma_ev": 2.853, "failures": [], "structure_from_the_learned_potential": {"cubic_cell_side_angstrom": 10.988, "positions_angstrom": {"Hf": [[1.652, 0.746, 9.739], [7.39, 9.466, 3.967], [0.332, 1.818, 6.942], [3.916, 2.825, 7.944], [10.083, 4.04, 4.649], [9.819, 0.684, 4.32], [6.387, 2.548, 10.517], [7.387, 1.647, 2.41], [2.594, 9.33, 6.83], [3.759, 5.501, 10.694]], "In": [[7.773, 1.041, 7.629], [3.539, 2.507, 1.394], [4.244, 6.182, 5.852], [1.426, 5.446, 7.597], [6.444, 8.651, 7.358], [2.815, 3.534, 4.889], [9.702, 1.571, 10.208], [1.459, 8.216, 9.812], [5.814, 4.848, 2.448], [4.864, 10.479, 1.823], [0.701, 6.472, 1.608], [9.315, 7.155, 9.699], [8.86, 4.838, 1.293], [9.829, 9.433, 7.204], [3.815, 7.728, 3.135], [2.133, 0.437, 4.004], [5.22, 0.439, 5.433], [6.432, 5.484, 8.491], [6.675, 3.567, 5.398], [1.163, 10.263, 1.32], [4.495, 10.756, 9.278], [1.063, 7.189, 5.027], [7.472, 10.222, 10.379], [0.823, 4.32, 10.338], [9.291, 4.239, 8.191], [6.102, 7.592, 0.644], [8.337, 6.462, 5.618], [0.441, 2.734, 2.086]], "O": [[5.384, 1.432, 1.024], [2.223, 7.472, 7.935], [1.914, 1.342, 0.89], [0.341, 0.504, 2.843], [10.173, 6.063, 0.322], [5.909, 6.701, 6.862], [8.446, 7.645, 7.34], [2.268, 5.421, 5.711], [4.828, 3.996, 0.651], [10.572, 8.589, 8.968], [6.0, 0.313, 3.418], [8.158, 5.403, 9.606], [2.023, 4.067, 1.101], [5.209, 6.53, 9.826], [0.892, 3.101, 4.114], [5.463, 9.662, 10.951], [6.314, 0.846, 9.397], [8.238, 2.605, 9.085], [10.969, 0.047, 10.659], [10.278, 3.22, 0.397], [7.681, 4.657, 6.944], [2.973, 9.966, 2.549], [2.616, 9.972, 10.304], [3.251, 7.958, 5.286], [10.896, 3.889, 6.799], [1.725, 10.93, 7.895], [9.176, 2.372, 3.171], [3.326, 10.619, 5.428], [4.659, 3.967, 6.182], [8.455, 10.876, 2.93], [10.416, 5.98, 5.348], [8.137, 7.728, 4.058], [9.633, 2.198, 5.683], [10.485, 4.803, 2.69], [8.932, 10.191, 5.388], [2.284, 2.61, 6.732], [0.621, 8.42, 0.78], [7.864, 8.27, 10.727], [4.587, 5.769, 3.849], [4.732, 1.172, 7.327], [7.17, 6.045, 1.578], [5.534, 3.65, 9.015], [1.792, 7.123, 3.149], [5.743, 8.685, 2.624], [3.501, 1.692, 9.649], [0.671, 8.878, 6.111], [4.447, 9.292, 7.847], [7.447, 3.317, 1.064], [4.231, 6.726, 1.276], [7.755, 10.013, 8.26], [1.909, 6.319, 10.724], [0.567, 2.418, 9.089], [6.977, 1.571, 5.836], [8.143, 4.712, 4.401], [0.582, 0.536, 5.422], [3.393, 2.083, 3.504], [2.793, 4.481, 8.996], [9.875, 0.625, 7.927], [10.829, 5.503, 8.885], [7.996, 0.959, 0.42], [6.188, 9.564, 5.543], [6.171, 3.049, 3.418]]}}, "structure_relaxed_by_dft": {"cubic_cell_side_angstrom": 10.966, "positions_angstrom": {"Hf": [[1.662, 0.768, 9.736], [7.351, 9.446, 3.966], [0.362, 1.803, 6.93], [3.913, 2.839, 7.918], [10.06, 4.03, 4.659], [9.785, 0.677, 4.32], [6.397, 2.561, 10.481], [7.361, 1.635, 2.406], [2.584, 9.322, 6.806], [3.738, 5.474, 10.668]], "In": [[7.769, 1.044, 7.596], [3.56, 2.487, 1.355], [4.216, 6.193, 5.856], [1.418, 5.425, 7.572], [6.42, 8.637, 7.358], [2.832, 3.571, 4.84], [9.689, 1.562, 10.202], [1.472, 8.209, 9.778], [5.776, 4.84, 2.439], [4.846, 10.444, 1.808], [0.695, 6.483, 1.598], [9.307, 7.123, 9.679], [8.849, 4.817, 1.356], [9.803, 9.412, 7.202], [3.795, 7.707, 3.123], [2.126, 0.449, 3.988], [5.2, 0.455, 5.421], [6.416, 5.482, 8.457], [6.654, 3.562, 5.372], [1.138, 10.23, 1.32], [4.498, 10.745, 9.262], [1.036, 7.18, 5.015], [7.473, 10.196, 10.365], [0.783, 4.335, 10.339], [9.272, 4.221, 8.173], [6.106, 7.565, 0.632], [8.295, 6.448, 5.624], [0.472, 2.718, 2.095]], "O": [[5.403, 1.416, 1.018], [2.224, 7.456, 7.888], [1.903, 1.342, 0.901], [0.322, 0.488, 2.836], [10.167, 5.99, 0.313], [5.92, 6.688, 6.803], [8.422, 7.62, 7.36], [2.247, 5.429, 5.684], [4.858, 3.973, 0.608], [10.565, 8.562, 8.945], [5.973, 0.298, 3.407], [8.129, 5.382, 9.587], [2.078, 4.076, 1.062], [5.192, 6.518, 9.795], [0.886, 3.076, 4.126], [5.465, 9.62, 10.922], [6.315, 0.847, 9.391], [8.226, 2.598, 9.081], [10.959, 0.037, 10.636], [10.265, 3.192, 0.431], [7.67, 4.633, 6.917], [2.953, 9.934, 2.536], [2.62, 9.966, 10.298], [3.253, 7.968, 5.262], [10.886, 3.873, 6.786], [1.727, 10.95, 7.876], [9.152, 2.372, 3.189], [3.308, 10.619, 5.416], [4.652, 3.97, 6.188], [8.424, 10.849, 2.924], [10.378, 5.969, 5.378], [8.109, 7.706, 4.062], [9.613, 2.184, 5.7], [10.5, 4.805, 2.716], [8.888, 10.179, 5.401], [2.295, 2.621, 6.687], [0.567, 8.404, 0.757], [7.889, 8.251, 10.735], [4.495, 5.692, 3.849], [4.726, 1.155, 7.335], [7.16, 6.03, 1.59], [5.544, 3.637, 8.96], [1.767, 7.153, 3.137], [5.727, 8.655, 2.625], [3.508, 1.718, 9.659], [0.66, 8.874, 6.098], [4.42, 9.263, 7.839], [7.446, 3.304, 1.071], [4.236, 6.681, 1.286], [7.741, 9.995, 8.246], [1.908, 6.326, 10.696], [0.576, 2.432, 9.082], [6.973, 1.565, 5.796], [8.128, 4.705, 4.364], [0.574, 0.517, 5.407], [3.377, 2.09, 3.469], [2.808, 4.479, 8.953], [9.868, 0.63, 7.933], [10.8, 5.506, 8.854], [7.993, 0.956, 0.43], [6.154, 9.549, 5.547], [6.136, 3.034, 3.402]]}}, "run_times": ["r²SCAN response to a field in our DFT code, 3 runs (100 atoms): 33 to 38 s each on one H100."]}